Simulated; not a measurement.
{"formula": "LaIr3Ga4", "space_group": "P4/mmm", "property": "Bader charges", "method": {"name": "r²SCAN, with Bader's analysis of the density", "program": "our DFT code", "known_error": "In our tests on over 100 crystals, our DFT code's and VASP's mean charges of an element differed by 0.01 e in the median, and by about 0.3 e at most, in perchlorates, where our DFT code's match a calculation with all the electrons."}, "notes": ["Sites are numbered by element in the order of the structure's list, and are given only where an element's atoms differ by 0.05 e or more.", "A Bader charge is not an oxidation state: in a salt it's usually smaller, and in an alloy it also counts how the atoms share the space.", "Our own script averages the atoms' charges, and gives any maximum of the density on a bond between two like atoms of a non-metal or metalloid to those atoms.", "Electrons between the atoms, as in an electride, count as an atom's unless the density has a maximum there.", "The values leave out spin–orbit coupling."], "values": {"mean_charges_e": {"La": 1.67, "Ir": -1.34, "Ga": 0.58}, "charges_of_unlike_sites_e": {"Ir1": -1.41, "Ir2": -1.3}, "mean_basin_volumes_Å3": {"La": 20.5, "Ir": 23.7, "Ga": 13.7}}, "structure": {"cell": {"a": 4.2, "c": 8.315}, "sites": [["La", "1a", 0, 0, 0], ["Ir", "1b", 0, 0, 0.5], ["Ir", "2h", 0.5, 0.5, 0.1535], ["Ga", "4i", 0, 0.5, 0.3278]], "relaxed_in": "r²SCAN", "starting_structure": "a calculated one from the Alexandria database"}, "ground_state": {"method": "r²SCAN", "program": "our DFT code", "energy_above_hull_meV_per_atom": 97, "magnetic_order": "none"}, "run_times": {"this_property": ["Our DFT code, r²SCAN single point with Bader charges (8 atoms, 576 k-points): 38 s on 4 vCPUs (Intel Xeon)."]}}